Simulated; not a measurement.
{"formula": "SrSn2Se4", "space_group": "Fdd2", "property": "relaxed structure and ground state", "method": {"name": "optB88-vdW", "program": "VASP 6.6.1", "in_general": "The crystal is relaxed with density functional theory in VASP, a plane-wave PAW code, using optB88-vdW, a nonlocal van der Waals functional, with spin. DFT starts from a learned potential's guess (PET-MAD or PET-OMat) where that lies near the starting structure, and from the starting structure too where the guess goes far. A few collinear magnetic orders are tried wherever a moment survives, and the relaxation keeps the starting symmetry unless such an order lowers it. All this is at 0 K, for perfectly ordered crystals, without zero-point energy, spin–orbit coupling or a Hubbard U. VASP gives the energies, forces and stresses, and our own optimiser moves the atoms and the cell, with the stress corrected for the finite cutoff."}, "structure": {"cell": {"a": 21.338, "b": 21.528, "c": 14.758}, "sites": [["Sr", "8a", 0, 0, 0], ["Sr", "8a", 0, 0, 0.4821], ["Sr", "16b", 0.006, 0.2452, 0.9911], ["Sn", "16b", 0.0645, 0.1253, 0.206], ["Sn", "16b", 0.0859, 0.3764, 0.2677], ["Sn", "16b", 0.1121, 0.375, 0.7539], ["Sn", "16b", 0.1113, 0.1249, 0.7448], ["Se", "16b", 0.0312, 0.3753, 0.5953], ["Se", "16b", 0.0256, 0.1219, 0.8684], ["Se", "16b", 0.0237, 0.1276, 0.3701], ["Se", "16b", 0.031, 0.3746, 0.0764], ["Se", "16b", 0.1114, 0.2238, 0.6456], ["Se", "16b", 0.1102, 0.0269, 0.6437], ["Se", "16b", 0.1204, 0.2228, 0.143], ["Se", "16b", 0.1214, 0.0279, 0.1442]], "relaxed_in": "optB88-vdW", "starting_structure": "a measured one from the Crystallography Open Database", "before_relaxation": {"space_group": "Fdd2", "cell": {"a": 21.892, "b": 21.893, "c": 13.547}, "sites": [["Sr", "8a", 0, 0, 0], ["Sr", "8a", 0, 0, 0.4948], ["Sr", "16b", 0.0018, 0.2473, 0.9958], ["Sn", "16b", 0.0683, 0.1254, 0.2067], ["Sn", "16b", 0.0741, 0.3748, 0.2785], ["Sn", "16b", 0.1127, 0.3761, 0.7489], ["Sn", "16b", 0.114, 0.1246, 0.7488], ["Se", "16b", 0.0317, 0.3755, 0.6107], ["Se", "16b", 0.0337, 0.1231, 0.8794], ["Se", "16b", 0.0359, 0.127, 0.3844], ["Se", "16b", 0.0369, 0.3743, 0.0979], ["Se", "16b", 0.1205, 0.2153, 0.6332], ["Se", "16b", 0.121, 0.0355, 0.6299], ["Se", "16b", 0.1222, 0.2156, 0.1301], ["Se", "16b", 0.1227, 0.034, 0.1329]]}}, "values": {"volume_Å3_per_atom": 30.26, "density_g_per_cm3": 5.02, "formation_energy_eV_per_atom": -0.872, "band_gap_eV": 1.01, "least_direct_gap_eV": 1.04, "magnetic_order": "none"}, "measured": ["The calculation began from the structure of COD 4000406 (Assoud et al., Chemistry of Materials, 2004, doi:10.1021/cm0499242)."], "notes_on_the_results": {"notes": ["Relaxed SrSn₂Se₄: space group Fdd2, 56 atoms in the primitive cell, 30.26 Å³ per atom, 5.02 g/cm³", "Neighbours: Sr1, Sr2 and Sr3 have 8 Se at 3.10 to 3.45 Å [distorted SrSe₈ triangular dodecahedron]. Sn1 and Sn4 have 4 Se at 2.57 to 2.62 Å [SnSe₄, with angles of 98 to 120°]. Sn2 has 4 Se at 2.81 to 3.06 Å [SnSe₄, with angles of 86 to 135°]. Sn3 has 5 Se at 2.91 to 3.37 Å [2 more Se at 3.63 to 3.67 Å]. Se1 and Se2 have 2 Sn at 2.58 to 2.91 Å and 2 Sr at 3.10 to 3.31 Å. Se3 has 3 Sn (1 at 2.57, 1 at 3.14 and 1 at 3.37 Å) and 2 Sr at 3.25 and 3.33 Å. Se4, Se5, Se6, Se7 and Se8 have 2 Sn (1 at 2.58 to 2.60 and 1 at 2.93 to 3.06 Å) and 2 Sr at 3.10 to 3.45 Å. The shortest Sn–Sn distance is 3.50 Å and Sr–Sn 3.98 Å.", "DFT ends in this structure from the starting structure. From a learned potential's guess it ends instead in another form, with space group Fdd2 and 30.47 Å³ per atom, which is 4 meV per atom lower.", "Written out, that form is {\"group\": \"Fdd2\", \"cell\": {\"a\": 21.251, \"b\": 21.314, \"c\": 15.071}, \"sites\": [[\"Sr\", \"8a\", 0, 0, 0], [\"Sr\", \"8a\", 0, 0, 0.4768], [\"Sr\", \"16b\", 0.0036, 0.2465, 0.9915], [\"Sn\", \"16b\", 0.0589, 0.1254, 0.1948], [\"Sn\", \"16b\", 0.0821, 0.3767, 0.271], [\"Sn\", \"16b\", 0.1059, 0.3744, 0.773], [\"Sn\", \"16b\", 0.1128, 0.1252, 0.7521], [\"Se\", \"16b\", 0.0379, 0.3746, 0.5911], [\"Se\", \"16b\", 0.0281, 0.1221, 0.8748], [\"Se\", \"16b\", 0.016, 0.1273, 0.3544], [\"Se\", \"16b\", 0.0278, 0.3765, 0.0758], [\"Se\", \"16b\", 0.1093, 0.2247, 0.6535], [\"Se\", \"16b\", 0.1097, 0.0273, 0.6504], [\"Se\", \"16b\", 0.1193, 0.2228, 0.1399], [\"Se\", \"16b\", 0.1198, 0.0278, 0.1404]]}", "Neighbours in that form: Sr1 and Sr3 have 8 Se at 3.09 to 3.48 Å [distorted SrSe₈ triangular dodecahedron]. Sr2 has 8 Se at 3.08 to 3.55 Å. Sn1 and Sn4 have 4 Se at 2.57 to 2.59 Å [SnSe₄ tetrahedron, angles 102 to 119°]. Sn2 and Sn3 have 4 Se at 2.82 to 3.16 Å [SnSe₄, with angles of 86 to 135°; more Se from 3.66 Å]. Se1, Se4, Se7 and Se8 have 2 Sn (1 at 2.58 and 1 at 2.91 to 3.16 Å) and 2 Sr at 3.08 to 3.36 Å. Se2 and Se3 have 2 Sn at 2.57 to 2.87 Å (85 to 100° apart) and 2 Sr at 3.22 to 3.42 Å. Se5 and Se6 have 2 Sn (1 at 2.59 and 1 at 2.92 to 3.00 Å) and 2 Sr at 3.23 to 3.55 Å. The shortest Sn–Sn distance is 3.50 Å and Sr–Sn 3.95 Å.", "What follows is of the first structure, and not of that form.", "Formation energy: −0.872 eV per atom, from fcc Sr (space group Fm-3m), grey Sn (space group Fd-3m) and trigonal Se (space group P3_121).", "Magnetism: no moments survive from a start with parallel spins.", "Band gap (optB88-vdW): 1.01 eV, indirect, from Γ to a point near k = (0, 0, 0.46). At their nearest, the two edges' k-points lie 0.19 Å⁻¹ apart. The least direct gap is 1.04 eV, at a point near k = (0, 0, 0.46). Here k is in the reciprocal axes of the conventional cell."]}, "run_times": {"this_calculation": ["The learned potential PET-MAD, first guess at the structure, which DFT may not use (56 atoms): 29 s on 4 vCPUs (AMD EPYC).", "VASP, optB88-vdW single point, 4 runs (56 atoms): from 12 min (4 k-points, spin-polarised, light settings) to 26 min (16 k-points) on 32 vCPUs, summing to 74 min.", "The learned potential PET-OMat, finite-difference Hessian to precondition DFT's relaxation, 4 runs (56 atoms): 15 to 20 s each on 4 vCPUs, summing to 73 s.", "VASP, optB88-vdW relaxation, 4 runs (56 atoms, 4 k-points): from 24 min (3 steps) to 2.1 h (17 steps) on 32 vCPUs, summing to 3.6 h.", "VASP, optB88-vdW single point with band energies (56 atoms, 2×2×2 k-mesh, bands at 37 k-points): 79 min on 32 vCPUs (AMD EPYC).", "Together these used 197 vCPU-hours."]}}